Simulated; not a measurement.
{"step": "Ru(acac)3* → Ru(CH3C(O)CHC(CH2)O)(acac)2* + H*", "covered_by": "O*, 8 in the cell, or 5.0 a nm²", "abbreviations": {"acac": "acetylacetonate, C5H7O2"}, "face": "Ru(0001)", "about": "Part of a network of reactions for the thermal atomic layer deposition of Ru on itself. The slab was cut from the crystal at rev-vdW-DF2's lattice (a = 2.711, c = 4.276 Å), and is 6.4 Å thick, with its lowest 50% of atoms held. In rev-vdW-DF2's tests of this slab with Cl, CO and an adatom, a finer k-mesh than the energies' moved an energy of adsorption by up to 0.01 eV (0.5%), a wider cell (where the site was the same) by 0.01 eV (0.6%), and more held layers by 0.07 eV (3.3%), where the percentages are of those energies' mean size.", "method": "Plane-wave PAW DFT in our DFT code. rev-vdW-DF2 made the structures and vibrations, from starts that learned potentials proposed, and r²SCAN+rVV10, optB88-vdW and RPBE are single points on those structures. optB88-vdW is close kin to rev-vdW-DF2, so their agreement shows little. RPBE has no dispersion, so it binds large fragments too weakly, to the slab and to each other. A star marks what is adsorbed. Energies are electronic, with no zero-point energy unless they say so. PET-MAD ran with D3 dispersion. The slab is Ru100, with its lowest 50 atoms held, in a cell of 1.59 nm² by 27.5 Å, with a dipole correction. Its k-mesh is 2×2 shifted for structures and 3×3 shifted for energies, which are extrapolated from a Gaussian smearing of 0.2 eV. Each energy had a search for lower electronic states. rev-vdW-DF2's also tested for a magnet, and the other methods have spin only where it found one. In a bond or a structure the slab's atoms are marked (s) and the layer's (l), and z is from the slab's highest atom under the layer alone. Atoms count as bonded within 1.22 times the sum of their covalent radii plus 0.1 Å, and hollows of different stacking aren't told apart. Wavenumbers are with the slab held still, so by the reduced mass the stretch of a bond to one of its atoms is too low, by up to about half where that atom is much the lighter. The layer is held still too, so the stretch of a heavy atom's bond to one of its light atoms can be several times too low. The layer's copies are spectators, and whatever the equation names is added to them. Every structure has that same count, which stay whole on the slab but are arranged anew, and its energy is taken against the layer alone, as its own search arranged it, which needn't be the lowest way. What is added can squeeze the spectators into the rest of a small cell, which can cost more than on a wide face at this coverage. Only a metal atom that is added, bare or in a complex, may bond to spectators, and not if one of its ligands is their like. Any other bond to one counts as another species, and so as another step. Whether such a layer would form, or last at a process's temperature, isn't tested here. Each reactant and product is at its lowest found, in a cell of its own with the whole layer. But Ru(acac)3* was sought by landing the free molecule, so a lower form may lie behind a barrier. A path may pass through such a form, and the values still count from the given one.", "the_layer_alone_in_rev-vdW-DF2": {"copies_by_their_bonds": {"O to 3 Ru": 8}}, "search": "The learned potential PET-MAD began 18 scans and 40 guesses with the bonds half made, tried tops in 64 further arrangements of the spectators, and refined the lowest. DFT tried 4 of its lowest paths, and a lower one may exist. Moves between sites, of the spectators too, are taken to be faster than the step.", "known_errors": ["Against 15 barriers of small molecules on Ru, Rh, Ir and NiAl, derived from measurements (three are those of functionals that match molecular beams, one of them RPBE), the mean absolute error was 0.41 eV (46% of the mean size) in rev-vdW-DF2, 0.50 (55%) in r²SCAN+rVV10, 0.35 (39%) in optB88-vdW and 0.16 (18%) in RPBE. On average rev-vdW-DF2 put the 7 from the gas 0.56 eV (77%) too low, the 5 splittings on the surface 0.29 eV (31%) too low and the 3 recombinations 0.28 eV (22%) too high. In rev-vdW-DF2, 29 differences between them of over 0.2 eV (0.87 on average) were 58% off, and 86% had the right sign. So rev-vdW-DF2 missed our pass mark (0.2 eV and 25%, with differences under 50% off and 85% right in sign). RPBE met it. Trends between faces are barely tested. No measured case had a halogen, a precursor or a large ligand, or was on Mo or a silicide.", "In all 26 whole reactions that were checked against tabulated enthalpies (of metal halides, carbonyls and RuO₄), all four methods put the way from the gaseous precursor to the film too far uphill, by a mean 1.6 to 1.9 eV a molecule (47% to 57% of the mean size). Their spread doesn't show this error, and how it's shared among the steps is unknown.", "That check is of clean faces. Among spectators only two values were checked, water's binding among O on Ru and CO's barrier to burning among O on Rh (with 0.44 of a layer, against the measured 0.5), and the mean absolute error was 0.18 eV (20% of the mean size) in rev-vdW-DF2, 0.33 (37%) in r²SCAN+rVV10, 0.18 (21%) in optB88-vdW and 0.27 (30%) in RPBE. These are too few for a pass.", "A lower arrangement may exist. A fragment that is no step's reactant has seldom had such a start.", "Of 161 random states and tops on covered faces, a search twice as long from another seed found one lower by over 0.1 eV for 29 (18%), by 1.12 eV at most, and only a higher one for 25. It found one for 1 of the 2 that had none.", "In 14 random cases with no spin in the narrower cells, VASP's r²SCAN+rVV10 gave the saddles' heights over their two ends within 0.008 eV of this program's on average (1.0% of their mean size), and 0.04 eV at worst."], "outcome": "The top is a saddle that was converged on DFT's forces, with a negative curvature along its mode. DFT relaxations from its two sides gave the structures before and after it. Those could stop at 0.05 eV/Å, so either may be a shelf and no true minimum.", "top_above_the_reactants_eV": {"covered": {"rev-vdW-DF2": 0.13, "r²SCAN+rVV10": 0.14, "optB88-vdW": 0.19, "RPBE": 0.14, "range": "0.06 eV, 40% of their mean size (0.06 eV without RPBE)"}, "clean": {"rev-vdW-DF2": 0.24, "r²SCAN+rVV10": 0.13, "optB88-vdW": 0.34, "RPBE": 0.28}}, "top_above_the_free_molecule_eV": {"covered": {"rev-vdW-DF2": -2.49, "r²SCAN+rVV10": -3.26, "optB88-vdW": -2.35, "RPBE": 2.13, "range": "5.39 eV, 211% of their mean size (0.91 eV without RPBE)", "signs": "differ, but only by RPBE's"}, "clean": {"rev-vdW-DF2": -3.06, "r²SCAN+rVV10": -3.75, "optB88-vdW": -2.89, "RPBE": 1.29}}, "rise_of_the_top_from_the_clean_face_eV": {"rev-vdW-DF2": 0.57, "r²SCAN+rVV10": 0.49, "optB88-vdW": 0.54, "RPBE": 0.84, "range": "0.35 eV, 57% of their mean size (0.08 eV without RPBE)", "signs": "agree"}, "rates": {"about": "By transition-state theory, at kT/h over the highest in free energy of the top and the two sides, with no tunnelling, diffusion or count of equivalent paths. Where two fragments meet, a constant is per site, and is to be multiplied by both coverages. The adsorbate's atoms vibrate harmonically on a rigid slab, with imaginary modes and those under 50 cm⁻¹ raised to that, which understates the entropy of what is loosely bound. They leave out the layer's own vibrations and the entropy of its arrangements. The products apart have no energy here, so no rise to them is counted.", "°C": [200, 300, 400], "forward": {"rev-vdW-DF2_zero_point_change_to_the_top_eV": -0.09, "rev-vdW-DF2_prefactor_over_the_top_at_300_°C_per_s": "2.8e+12", "log10_rate_constant_per_s": {"rev-vdW-DF2": [12.1, 12.2, 12.2], "r²SCAN+rVV10": [11.9, 12.0, 12.1], "optB88-vdW": [11.4, 11.6, 11.8], "RPBE": [11.9, 12.0, 12.1], "range": [0.7, 0.6, 0.4], "range_without_RPBE": [0.7, 0.6, 0.4]}}, "from_the_gas": {"about": "Of an ideal gas that is trapped at every collision, and then either leaves or takes this step, on 15 sites a nm². It assumes a free way to where the path begins, which may be a ready hole in the layer, so the real chance may be orders of magnitude lower.", "collisions_per_site_and_s_at_10_Pa": [4000.0, 3700.0, 3400.0], "log10_chance_per_collision_if_the_way_in_is_free": {"rev-vdW-DF2": [0.0, 0.0, 0.0], "r²SCAN+rVV10": [0.0, 0.0, 0.0], "optB88-vdW": [0.0, 0.0, 0.0], "RPBE": [-32.2, -28.5, -25.9], "range": [32.2, 28.5, 25.9], "range_without_RPBE": [0.0, 0.0, 0.0]}}}, "in_rev-vdW-DF2": {"apart": {"Ru(acac)3*": "H to 1 Ru (×2); C to 1 Ru (×5); O to 1 Ru (×3)"}, "along_the_path": {"before": {"eV_against_the_top_on_the_structures_mesh": -0.12, "parting_C2–H4_Å": 1.15, "bonded": "H to 1 Ru (×2); C to 1 Ru (×4); O to 1 Ru (×3)"}, "top": {"eV_against_the_top_on_the_structures_mesh": 0.0, "parting_C2–H4_Å": 1.47, "bonded": "C to 1 Ru (×6); H to 1 Ru; O to 1 Ru (×3)"}, "after": {"eV_against_the_top_on_the_structures_mesh": -0.32, "parting_C2–H4_Å": 2.15, "bonded": "C to 1 Ru (×4); H to 3 Ru; O to 1 Ru (×3); H to 1 Ru"}}, "at_the_top": {"bonds_to_the_slab_Å": {"C2–Ru(s)": [2.29], "H4–Ru(s)": [1.72], "C6–Ru(s)": [2.4], "O7–Ru(s)": [2.1], "C8–Ru(s)": [2.17], "C10–Ru(s)": [2.48], "O15–Ru(s)": [2.15], "C34–Ru(s)": [2.22], "O35–Ru(s)": [2.01], "C36–Ru(s)": [2.26]}, "own_bonds_Å": {"C2–C6": 1.45, "Ru1–O7": 2.04, "C6–O7": 1.37, "C6–C8": 1.46, "C8–C10": 1.43, "C10–C11": 1.5, "Ru1–O15": 2.08, "C10–O15": 1.36, "C16–C20": 1.5, "Ru1–O21": 1.99, "C20–O21": 1.28, "C20–C22": 1.41, "C22–C24": 1.4, "C24–C25": 1.5, "Ru1–O29": 2.01, "C24–O29": 1.29, "C30–C34": 1.52, "Ru1–O35": 2.04, "C34–O35": 1.42, "C34–C36": 1.5, "C36–C38": 1.45, "C38–C39": 1.5, "Ru1–O43": 2.03, "C38–O43": 1.27}, "bader_charge_e": -0.81, "bader_charges_e": {"Ru1": 1.51, "C2": -0.11, "C6": 0.49, "O7": -1.04, "C8": -0.1, "C10": 0.51, "C11": -0.02, "O15": -1.04, "C16": 0.02, "C20": 0.74, "O21": -1.06, "C22": -0.06, "C24": 0.71, "C25": 0.02, "O29": -1.07, "C30": 0.04, "C34": 0.35, "O35": -0.98, "C36": -0.16, "C38": 0.78, "C39": 0.01, "O43": -1.07}, "work_function_eV": {"the_layer_alone": 5.69, "with_it": 4.21}, "moment_of_the_cell_μB": 0.66, "wavenumbers_cm-1": "814i 30 50 55 66 85 88 91 96 99 114 123 125 169 172 184 197 206 212 223 238 244 252 257 258 259 264 288 294 311 318 325 351 377 383 418 423 438 450 455 470 478 488 524 535 543 554 593 601 616 624 641 669 676 681 770 789 802 803 852 872 899 910 926 936 938 953 987 990 1002 1004 1010 1015 1017 1021 1050 1060 1071 1109 1141 1175 1182 1225 1251 1258 1262 1313 1326 1342 1345 1348 1350 1372 1375 1396 1407 1413 1416 1418 1420 1423 1424 1426 1440 1464 1466 1499 1513 1636 2546 2880 2920 2929 2937 2946 2948 2988 2998 3000 3003 3007 3028 3041 3042 3049 3050 3051 3074 3107", "to_the_nearest_spectators_Å": ["H3–O(l) 2.57", "H5–O(l) 2.59", "H9–O(l) 2.63"], "structure_Å": "Ru1 0.00 0.00 3.03; C2 1.56 -3.70 2.27; H3 2.49 -4.05 2.73; H4 1.52 -4.77 1.28; H5 0.64 -4.05 2.76; C6 1.53 -2.28 1.96; O7 0.30 -1.69 1.93; C8 2.72 -1.46 2.07; H9 3.61 -1.96 2.48; C10 2.77 -0.03 2.04; C11 4.01 0.66 2.52; H12 4.84 -0.03 2.70; H13 3.75 1.23 3.44; H14 4.39 1.51 1.86; O15 1.67 0.77 2.05; C16 0.57 3.53 5.31; H17 -0.48 3.78 5.52; H18 0.87 4.14 4.44; H19 1.19 3.80 6.17; C20 0.68 2.08 4.94; O21 -0.17 1.69 4.07; C22 1.66 1.26 5.54; H23 2.27 1.72 6.32; C24 1.86 -0.10 5.29; C25 2.86 -0.89 6.10; H26 2.36 -1.77 6.53; H27 3.30 -0.29 6.90; H28 3.66 -1.26 5.44; O29 1.27 -0.79 4.37; C30 -3.34 1.46 3.15; H31 -3.20 2.53 2.96; H32 -2.80 1.19 4.07; H33 -4.41 1.26 3.28; C34 -2.78 0.63 2.01; O35 -1.40 0.91 1.86; C36 -3.03 -0.85 2.08; H37 -4.12 -1.06 2.14; C38 -2.41 -1.61 3.14; C39 -2.96 -2.96 3.52; H40 -2.24 -3.74 3.22; H41 -3.92 -3.17 3.03; H42 -3.07 -3.02 4.61; O43 -1.44 -1.18 3.84; Ru(s) 1.57 -3.64 -0.02; Ru(s) 0.16 -1.36 -0.14; Ru(s) 2.93 -1.30 -0.08; Ru(s) 1.56 1.02 -0.09; Ru(s) -3.75 1.04 0.05; Ru(s) -1.16 1.00 -0.14; Ru(s) -2.54 -1.36 -0.07; O(l) 4.16 -5.26 1.19; O(l) -1.08 -5.19 1.18; O(l) 5.69 -2.93 1.19"}}, "notes": ["In RPBE the reactant lies above the free molecule at this structure, so barriers and rates from that state mean little there."], "doubts": ["The barrier to getting through the layer from the gas has no estimate here, and may be what limits this step."], "run_times": ["a search for a fragment's layers with the learned potential PET-MAD (137 atoms): 3,325 s on 16 vCPUs (AMD EPYC).", "anneals by molecular dynamics, and relaxations with a learned potential, and not DFT (108 atoms): 91 s on one shared H100.", "relaxations with a learned potential, and not DFT (108 atoms): 1 s on one shared H100.", "rev-vdW-DF2 relaxation of a slab in our DFT code, 4 runs (108 atoms): 76 to 169 s each on 16 vCPUs (AMD EPYC).", "rev-vdW-DF2 single point on a slab in our DFT code, with a search for lower electronic states, 3 runs (108 atoms): 48 to 780 s each on 16 vCPUs (AMD EPYC).", "a search for a fragment's poses with the learned potential PET-MAD (143 atoms): 813 s on 16 vCPUs (AMD EPYC).", "a search for a step's saddles with the learned potential PET-MAD, 2 runs (143 to 151 atoms): 2,209 to 2,492 s each on 16 vCPUs (AMD EPYC).", "a search for a fragment's poses among spectators with the learned potential PET-MAD (151 atoms): 675 s on 16 vCPUs (AMD EPYC).", "rev-vdW-DF2 search for a saddle and its ends in our DFT code, with the learned potential PET-MAD choosing the steps, 2 runs (151 atoms): 1,432 to 6,918 s each on 16 vCPUs (AMD EPYC).", "r²SCAN+rVV10 single point on a slab in our DFT code, with a search for lower electronic states (108 atoms): 284 s on 16 vCPUs (AMD EPYC).", "optB88-vdW single point on a slab in our DFT code, with a search for lower electronic states (108 atoms): 93 s on 16 vCPUs (AMD EPYC).", "RPBE single point on a slab in our DFT code, with a search for lower electronic states (108 atoms): 75 s on 16 vCPUs (AMD EPYC).", "rev-vdW-DF2 single point on a slab in our DFT code, with a search for lower electronic states (151 atoms): 688 s on 32 vCPUs (Intel Xeon).", "r²SCAN+rVV10 single point on a slab in our DFT code, with a search for lower electronic states (151 atoms): 1,246 s on 32 vCPUs (AMD EPYC).", "optB88-vdW single point on a slab in our DFT code, with a search for lower electronic states (151 atoms): 593 s on 32 vCPUs (AMD EPYC).", "RPBE single point on a slab in our DFT code, with a search for lower electronic states (151 atoms): 709 s on 32 vCPUs (AMD EPYC).", "rev-vdW-DF2 force constants of an adsorbate by finite differences in our DFT code, 8 runs (151 atoms): 2,571 to 10,276 s each on 16 vCPUs (AMD EPYC, Intel Xeon)."]}